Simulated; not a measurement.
{"formula": "CaSnF4", "space_group": "P4/mmm", "property": "refractive index and optical absorption", "method": {"name": "r²SCAN by independent particles, moved to HSE06's gap, without excitons, local fields, phonons or spin–orbit coupling", "program": "dft", "known_error": "In our tests on 54 crystals with direct gaps over 1.2 eV, it missed the refractive index measured below the gap by 3% on average, while Abbe numbers were about a quarter too high, and absorption near the edge was often only half the measured."}, "notes": ["The onsets rest on HSE06's gap, which is too narrow in such halides, and leave out excitons, which lower a real edge and so take back part of that error. In our tests on five, that gap lay from 1.5 eV under the measured edge of absorption to 0.3 above it.", "The remaining notes are on the crystal's structure and ground state.", "The gap of a halide in r²SCAN is typically 25 to 35% too narrow, by our tests."], "structure": {"cell": {"a": 3.957, "c": 5.707}, "sites": [["Ca", "1a", 0, 0, 0], ["Sn", "1d", 0.5, 0.5, 0.5], ["F", "4i", 0, 0.5, 0.2344]], "relaxed_in": "r²SCAN", "starting_structure": "a calculated one from the Materials Project"}, "values": {"refractive_index_at_long_wavelengths": 1.73, "electronic_permittivity": 2.98, "refractive_index_at_589_nm": 1.76, "refractive_index_at_589_nm_by_polarisation": {"across c": 1.77, "along c": 1.75}, "birefringence_at_long_wavelengths": 0.013, "birefringence_at_589_nm": 0.021, "abbe_number": 28, "onset_of_direct_absorption_at_1_per_μm_eV": 5.04, "onset_above_band_gap_eV": 0.5, "onset_of_direct_absorption_at_10_per_μm_eV": 5.14, "direct_absorption_at_589_nm_per_μm": 0, "efficiency_of_an_ideal_solar_cell_0.5_μm_thick_by_direct_absorption_percent": 0.0}, "ground_state": {"method": "r²SCAN", "program": "dft", "energy_above_hull_meV_per_atom": 88, "magnetic_order": "none"}, "notes_on_the_results": {"notes": ["Every transition is moved up by 0.89 eV, which makes the least direct gap 5.04 eV, as in HSE06. The band gap in HSE06 is 4.54 eV, and without phonons nothing is absorbed between the two.", "The transition across r²SCAN's least direct gap, at X, is allowed: its Kane energy 2|p|²/m is 1.80 eV, as a mean over polarisations (2.7 across c and 0.00 along c).", "Some polarisation reaches 1 per μm at 5.04 eV, and at 5.47 eV all of them do, a spread of 0.43 eV. By axis, it is first reached at 5.04 eV across c and 5.47 eV along c.", "Up to 12 eV, the mean ε₂, smoothed, has peaks of 3.8 at 5.8 eV, 3.2 at 8.1 eV, 2.6 at 8.8 eV and 2.2 at 10.9 eV."]}, "run_times": {"this_property": ["HSE06 single point (6 atoms, 64 k-points): 8 s on 16 vCPUs (Intel Xeon).", "r²SCAN single point with independent-particle optics, 2 runs (6 atoms, 245 k-points): 6 s (1 k-point for the optics, 17 empty bands) and 56 s (25 empty bands) on 4 vCPUs (AMD EPYC).", "Together these used 6.3 vCPU-minutes."]}}